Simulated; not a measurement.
{"formula": "Mg3HgSe4", "space_group": "P-43m", "property": "point defect", "of": {"defect": "N on Se's site"}, "method": {"name": "HSE06 supercell at one k-point, with the atoms held where r²SCAN+rVV10 left them after a search in PBEsol, and corrected for its size", "program": "VASP 6.6.1, with our DFT code for the band gap and the permittivities, and pydefect 0.10.1 for the correction", "known_error": "Only two deep acceptors' levels were checked, which were 0.06 and 0.13 eV deeper than measured; it binds localised holes less deeply than our study in r²SCAN, by up to 2 eV in the widest gaps."}, "notes": ["Charges from +3 to −1 were calculated, in a supercell of 48 atoms whose images lie 10.4 Å apart. There, at one mean-value k-point, away from Γ, VASP relaxed 21 defect structures with PBEsol, and then, with r²SCAN+rVV10, the best at each charge that the defect held. A relaxation stops, often at its first step in the second functional, once it is predicted to gain under 4 meV more in the first or 8 meV in the second, and that gain is counted. One that runs out of steps may have up to 50 meV left. The size correction (after Kumagai and Oba) uses a static permittivity of 9.2.", "Only the nearest neighbours are listed, so longer bonds may be left out.", "The remaining notes are on the crystal's structure and ground state.", "The gap in r²SCAN+rVV10 is typically 20 to 30% too narrow, by our tests.", "With spin–orbit coupling a gap in r²SCAN+rVV10 is usually too narrow, so it needn't be nearer the real one than the gap without."], "caution": "Some of these results are doubtful; see the notes after them.", "values": {"host_band_gap_eV": 2.33, "stable_charges": null, "transition_levels": [{"charges": "+3/+1", "above_valence_band_eV": null, "below_conduction_band_eV": null}, {"charges": "+1/-1", "above_valence_band_eV": 0.73, "below_conduction_band_eV": 1.6}]}, "structure": {"cell": {"a": 5.979}, "sites": [["Mg", "3c", 0, 0.5, 0.5], ["Hg", "1a", 0, 0, 0], ["Se", "4e", 0.2575, 0.2575, 0.2575]], "relaxed_in": "r²SCAN+rVV10", "starting_structure": "a calculated one, made by putting other elements into a structure from the Materials Project or the Crystallography Open Database and relaxing it with the learned potential PET-OMat"}, "ground_state": {"method": "r²SCAN+rVV10", "program": "our DFT code", "energy_above_hull_meV_per_atom": 31, "magnetic_order": "none"}, "notes_on_the_results": {"notes": ["VASP then ran HSE06 on five of the defect's structures and on the perfect cell, with the atoms held. Those are the states that were stable in r²SCAN or might become so, and the hybrid hasn't tested any other charge. The valence-band top is the perfect cell's highest level, moved by r²SCAN's step from its k-point to the true top, and the gap of 2.3 eV is HSE06's by our DFT code. These values leave out spin–orbit coupling, which narrows the ground state's gap by 0.12 eV.", "As the Fermi level rises through the gap, the defect's charge seems to go from +3 to +1, then −1. (+3/+1) isn't settled: at a charge of +2, no state was found that holds its electron, but with a calculated band mass of 0.18 free-electron masses that would be bound too tightly for a hydrogen-like model. Whatever that state's energy, the charges +3 and +1 cross 0.39 eV above the valence-band top and 1.94 eV below the conduction-band bottom. The charge of +1 may not be stable at all, since the state at a charge of +2 may lie lower. (+1/−1) lies 0.73 eV above the valence-band top and 1.60 eV below the conduction-band bottom. It takes more than one electron at once (negative U), and there the charge 0 lies 0.47 eV higher.", "Counting from the valence-band top, the study from r²SCAN+rVV10's energies, in the same gap, has (+3/+1) unsettled at 0.27 eV; (+1/0) at 0.49 eV; (0/−1) at 0.53 eV. That study's energy at a charge of 0 isn't plain r²SCAN's, whose self-interaction tends to spread a carrier. The trapped hole's energy is taken from its orbital, as calculated in the same structure without that carrier.", "At a charge of −1, it has 3 Mg at 2.03 Å and 1 Hg at 2.20 Å, where Se had 3 Mg at 2.56 Å and 1 Hg at 2.67 Å. At a charge of +1, it has 1 Se at 2.01 Å and 3 Mg at 2.08 Å, where Se had 3 Mg at 2.56 Å and 1 Hg at 2.67 Å (of which 1 Hg is now 4.39 Å away), and lies 1.1 Å off the site, and one Se atom has moved 1.1 Å towards the defect's site. At a charge of +3, it has 1 Se at 1.87 Å and 3 Mg at 2.08 to 2.14 Å, where Se had 3 Mg at 2.56 Å and 1 Hg at 2.67 Å (of which 1 Hg is now 4.18 Å away), and lies 0.9 Å off the site, and one Se atom has moved 1.8 Å towards the defect's site, and two Se have formed a bond of 2.43 Å.", "With self-interaction taken out, the study in r²SCAN traps a hole 0.53 eV from the valence-band top, at a charge of 0. Methods can differ by half an eV or more on such a carrier, even on one structure.", "Another form of this crystal is 1 meV per atom lower, so this one may be unstable to a distortion that this supercell can't hold."]}, "run_times": {"this_property": ["Our DFT code, r²SCAN single point, 2 runs (8 atoms): 7 s (54 k-points) and 8 s (256 k-points) on 4 vCPUs.", "Our DFT code, r²SCAN single point with band energies, 2 runs (8 atoms, 54 k-points): 6 s (bands at 2 k-points) and 9 s (bands at 19 k-points) on 4 vCPUs.", "Our DFT code, HSE06 single point (8 atoms, 54 k-points): 16 s on 16 vCPUs (AMD EPYC).", "Our DFT code, r²SCAN single point with band energies (8 atoms, 5×5×5 k-mesh, bands at 4 k-points): 8 s on 4 vCPUs (Intel Xeon 6975P-C).", "Our DFT code, r²SCAN DFPT Γ-point phonons, permittivity and Born charges with their ground state (8 atoms, 5×5×5 k-mesh, further k-points of its own for the field's response): 93 s on 4 vCPUs (Intel Xeon 6975P-C).", "pydefect, finite-size charge corrections, 34 runs: 2 to 4 s each on 4 vCPUs (AMD EPYC), summing to 99 s.", "Its runs, timed or not, include those on the perfect crystal, and the semilocal search for the defect's structures."]}}